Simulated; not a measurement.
{"formula": "LaBiO4", "space_group": "C2/c", "property": "point defect", "of": {"defect": "interstitial O"}, "method": {"name": "r²SCAN supercell at one k-point, searched from several starting structures in PBEsol, corrected for its size, and set against HSE06's band edges", "program": "VASP 6.6.1, with our DFT code for the band edges and the permittivity, and pydefect 0.10.1 for the correction", "known_error": "This sort of defect wasn't checked systematically, but donors' levels deeper than 0.1 eV were 0.4 eV from measured ones on average, and anion vacancies' 0.6 eV; formation energies were 0.5 eV off for Schottky and Frenkel pairs, nearly all in halides, and a like calculation of neutral oxygen vacancies was 0.8 eV off."}, "notes": ["Charges from +2 to −2 were calculated, in a supercell of 60 atoms whose images lie 10.5 Å apart. There, at one mean-value k-point, away from Γ, VASP relaxed 18 defect structures with PBEsol, and then, with r²SCAN, the best at each charge that the defect held. A relaxation stops, often at its first step in the second functional, once it is predicted to gain under 4 meV more in the first or 8 meV in the second, and that gain is counted. One that runs out of steps may have up to 50 meV left. The size correction (after Kumagai and Oba) uses a static permittivity of 14 to 22 by axis.", "The remaining notes are on the crystal's structure and ground state.", "The gap in r²SCAN is typically 20 to 30% too narrow, by our tests."], "caution": "Some of these results are doubtful; see the notes after them.", "structure": {"cell": {"a": 7.433, "b": 11.575, "c": 5.333, "beta": 128.98}, "sites": [["La", "4e", 0, 0.139, 0.25], ["Bi", "4e", 0, 0.5952, 0.25], ["O", "8f", 0.159, 0.2882, 0.6624], ["O", "8f", 0.2306, 0.4706, 0.2215]], "relaxed_in": "r²SCAN", "starting_structure": "a calculated one from the Open Quantum Materials Database"}, "values": {"host_band_gap_eV": 2.45, "stable_charges": [0, -1], "further_charges_may_be_stable": true, "transition_levels": [{"charges": "0/-1", "above_valence_band_eV": 2.33, "below_conduction_band_eV": 0.12}], "formation_energy_with_fermi_level_at_valence_band_top_eV": {"0": 1.22, "-1": 3.54, "-2": 6.04}, "formation_energy_with_fermi_level_in_mid_gap_eV": null, "growth_for_these_energies": {"chemical_potentials_from_elements_at_0_K_eV": {"O": 0.0}}, "unpaired_electrons": {"0": 0, "-1": 1}}, "ground_state": {"method": "r²SCAN", "program": "our DFT code", "energy_above_hull_meV_per_atom": 18, "magnetic_order": "none"}, "notes_on_the_results": {"notes": ["Aligned by the mean electrostatic potential, HSE06's valence-band top lies 0.79 eV below r²SCAN's, and its conduction-band bottom 0.27 eV above r²SCAN's, whose gap is 1.40 eV with the supercell's settings. These values leave out spin–orbit coupling, which widens the ground state's gap by 0.03 eV. Unless it is said below, a deep level stays put while those edges move, so its depth changes by that edge's shift.", "At a charge of −1, with one unpaired electron and 81% of the atoms' spin on four O and one Bi, it has 1 O at 1.48 Å. At a charge of 0, it has 1 O at 1.48 Å. At a charge of +1, with one unpaired electron and 53% of the atoms' spin on one O, it has 1 O at 1.38 Å. At a charge of +2, it has 2 O at 1.45 to 1.51 Å.", "At a charge of −2 it or the atoms near it can rearrange, but the best such structure that was found misses being stable by 0.04 eV where it comes nearest: it has 1 Bi at 2.17 Å, 3 O at 2.35 to 2.50 Å and 3 La at 2.52 to 2.68 Å.", "By these energies the crystal can't form from O₂ at 1000 K and 1 bar (−1.10 eV for O), so the growth that needs the least of that gas is taken, whether or not it is the best.", "The following capture's numbers are only for information, and aren't settled, since the energy of one of its two charges isn't. At a charge of +2 the defect can capture an electron from the conduction-band bottom, which frees 1.26 eV. Its luminescence isn't settled, since with the atoms held the charge of +1 didn't stay on the defect, so these numbers are only for information. The atoms then move, by 10.1 amu^½ Å in mass-weighted distance, and give 1.29 eV to phonons, which is more than that, so it gives off no light. Of that relaxation, 0.22 eV is the correction for the cell's size, mostly for the ions' polarisation beyond it. The motion and its forces are only those within the cell. By the forces that set off that motion, the phonons' mean energy is 19 meV, and so the Huang–Rhys factor is 70. The two states' parabolas cross 0.00 eV up, which is the classical barrier to capture without light. Any error in HSE06's gap passes into these energies.", "At a charge of +1, but for the move of the valence-band top to HSE06's, holes are bound hardly more deeply than in the perfect crystal, if at all, and may lie on the host. So that charge isn't counted. Whether a charge more positive than 0 is stable isn't known, since that turns on an energy that this method can't give.", "These numbers aren't settled, and are only for information. With the Fermi level at the valence-band top, the formation energy came out at −1.32 eV at a charge of +2 and −0.14 eV at +1. Counted from the valence-band top, the runs put the level (+2/+1) at 1.19 eV and the level (+1/0) at 1.35 eV. In mid-gap the formation energy came out at 1.09 eV.", "The level (0/−1) lies inside r²SCAN's own conduction band, and would leave the gap if it moved with that edge to HSE06's. Each charge's spin was chosen at a k-point that splits degenerate levels, and in PBEsol unless another came close there, so a higher one may be the true one. Only its likeliest places were calculated, so a lower one may have been missed. Only the nearest neighbours are listed, so longer bonds may be left out. In such a compound of Bi, HSE06's gap may be too wide as well as too narrow, and the levels' depths err with it. The edges' error also passes into the formation energies of charged states, and of those with a shallow or localised carrier.", "The remaining notes are on the crystal's structure and ground state.", "The crystal lies 18 meV per atom above another structure of this formula, one from our own calculations in space group P2_1/c."]}, "run_times": {"this_property": ["Our DFT code, r²SCAN single point (12 atoms, 48 k-points): 10 s on 4 vCPUs (AMD EPYC).", "Our DFT code, HSE06 single point with band energies (12 atoms, 90 k-points, bands at 1 k-point): 98 s on 16 vCPUs (AMD EPYC).", "Our DFT code, r²SCAN single point with band energies (12 atoms, 128 k-points, bands at 4 k-points): 13 s on 4 vCPUs (AMD EPYC).", "Our DFT code, r²SCAN DFPT Γ-point phonons, permittivity and Born charges with their ground state (12 atoms, 90 k-points, further k-points of its own for the field's response): 91 s on 16 vCPUs (AMD EPYC).", "pydefect, finite-size charge corrections, 19 runs: 2 to 4 s each on 4 vCPUs, summing to 52 s.", "Its runs, timed or not, include those on the perfect crystal, and any on an element, but not those behind its hull of competing phases."]}}